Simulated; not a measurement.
{"property": "binding of a point defect to a dislocation", "host": "Ge", "host_structure": "diamond-cubic", "dislocation": "30° Shockley partial", "burgers_vector": "1/6⟨112⟩, 2.32 Å long", "line": "⟨110⟩", "glide_plane": "{111}", "form": "glide set, with its core atoms paired along the line", "defect": "interstitial Ag", "series": ["Interstitials at the 30° Shockley partial in Ge, by defect", "Interstitial Ag at the dislocations of Ge, by dislocation", "Interstitial Ag at the 30° Shockley partial in diamond-cubic elements, by host"], "definition": "The defect's energy in the perfect crystal less that at its best place found at the core, each over the same cell without it, so that a positive value means attraction. The defect is defined by the atoms added and removed, and may take any shape. The main value has the Fermi level at the middle of each method's own gap, and on each side the charge that HSE06 makes stable there, among those found. The cores' own bands keep their filling.", "cell": "A periodic cell of 576 atoms, 16.1 Å long along the line, has two straight dislocations of opposite sign, joined by a ribbon of intrinsic stacking fault. Each lies 19 Å from the nearest other, and the cell was strained to cancel its mean stress, except along the line. One dislocation takes the defect.", "method": "Plane-wave PAW DFT in our DFT code, at 0 K, with no vibrations or spin–orbit coupling. Every run has a cutoff of 330 eV (the middle of its fade, and below the program's default for many elements), with our DFT code's larger frozen core for Ge, and Gaussian smearing of 0.01 eV. r²SCAN relaxed the structures, at its own lattice. The values in HSE06 and a dielectric-dependent r²SCAN hybrid (5.6% exact exchange, which is 1/ε∞ in r²SCAN) are single points on those. Each supercell's energy follows our DFT code's search for lower electronic states, magnetic ones included. The reference is a perfect supercell of 576 atoms with the same length along the line. Forces are under 0.02 eV/Å, at the k-point (¼, ¼, ¼). Charged cells have Kumagai and Oba's correction, with r²SCAN's static permittivity (a mean of 17.7), and the two cells are aligned by the potential at the atoms farthest from the cores. A charge counts only where our own test finds its carriers bound to the defect, and not spread through the cell or along a core. A carrier that only a hybrid's own relaxation would trap is missed.", "search": "At the core the learned potential PET-MAD made 96 relaxations, from unlike hollows and other places and from random leaps. At each charge of the main search another learned potential relaxed 76 starts. In 16 more in all, the interstitial had changed places with a near atom. DFT relaxed 3 structures: the lowest of those, and at other charges its own lowest. The perfect crystal was searched likewise, with 8 in DFT.", "known_errors": "This kind of calculation missed its small check against measurements. In Si, r²SCAN binds neutral O 44% and neutral B 90% more strongly than measured, and neutral Au 53% more weakly, though measurements average over sites. A weaker check of sites, mostly against images of nitride alloys, passed with 9 of 10: in eight cases in GaN, AlN and diamond (four from one experiment) r²SCAN puts the solute on the observed side of the core, as its size alone would, and in GaN it picks the dislocation that gathers more Al, but not the one that gathers more Mg. Binding energies in other hosts, and the charge levels, are unchecked. In 15 repeats, a cell with 1.8 times the atoms changed r²SCAN's binding by 0.025 eV (3%) on average, and by up to 0.08 eV (20%) for a charged dopant in GaAs. In 5, a longer line changed it by 0.016 eV (1%) on average. In 29 random cases, two searches from different seeds, one twice as wide and neither with exchanges of atoms, gave main values within 0.05 eV in 25. For a vacancy and an interstitial in SiC they differed by 0.6 and 0.7 eV (19 and 66%). In 6 cases the energy at some charge differed by over 0.1 eV, so the other charges and the levels are less sure. On 67 bindings in 14 semiconductors, r²SCAN in VASP differed by 0.024 eV (2%) on average, and at most by 0.18 eV (43%), for Cu in InP. That leaves out five in which VASP ended in another spin state, and those in which it gave no value. In 58 tests of r²SCAN, PBEsol and RPBE on small cells, these settings gave forces within 0.5% of those at 600 eV with the default cores.", "doubts": ["Some of these results are doubtful; see the notes after them."], "charge": {"at_the_core": 1, "in_the_perfect_crystal": 1}, "binding_energy_eV": {"r²SCAN": 1.15, "HSE06": 1.12, "dielectric-dependent r²SCAN hybrid": 1.14}, "agreement": "All find attraction. They span 0.03 eV, or 3% of their mean size.", "by_charge": {"+1": {"r²SCAN at the core": "10 Ge at 2.78–3.43 Å, 0.0 μB", "r²SCAN in the perfect crystal": "10 Ge at 2.60–2.90 Å, 0.0 μB", "binding_eV": {"r²SCAN": 1.15, "HSE06": 1.12}}, "0": {"r²SCAN at the core": "leaves electrons in a band", "r²SCAN in the perfect crystal": "5 Ge at 2.38–2.77 Å, 1.0 μB, and metastable, as freeing carriers to a band gains 1.19 eV"}, "−1": {"r²SCAN at the core": "not calculated", "r²SCAN in the perfect crystal": "5 Ge at 2.36–2.74 Å, 0.0 μB, and metastable, as freeing carriers to a band gains 0.88 eV"}}, "charge_levels": {"about": "Transitions between the charges that count, in eV above the perfect crystal's valence edge, so with no shallow, hydrogen-like ones. HSE06 has only the charges that r²SCAN makes stable in or near its gap, at the core or in the crystal. The core's are given only within the window in which the clean core stays neutral, as judged by the clean array's bands and by opening a bond to trap two carriers.", "r²SCAN": {"crystal's_gap": 0.34, "in_the_perfect_crystal": "none found", "window": [0.09, 0.23], "at_the_core": "none found", "binding_eV_with_the_Fermi_level_at_the_window's_ends": [1.15, 1.15]}, "HSE06": {"crystal's_gap": 0.77, "in_the_perfect_crystal": "none found", "window": [0.11, 0.61], "at_the_core": "none found", "binding_eV_with_the_Fermi_level_at_the_window's_ends": [1.12, 1.12]}}, "structures_in_r²SCAN": {"about": "Of the main states. Atoms are given in Å from the guest, with z along the line, and at the core y normal to {111}. The crystal's nearest neighbours are 2.46 Å apart. An interstitial's clean site is the six nearest atoms of the clean cell. A Löwdin charge depends on its basis, and suits only a comparison of the two places.", "clean_core": {"period_ang": 8.03, "in_8.03_ang_of_line": {"rings_of_3_4_5_or_7_atoms": {"5": 3}, "atoms_without_their_four_usual_neighbours": {}}, "shortest_and_longest_bonds_ang": {"Ge–Ge": [2.41, 2.57]}, "least_and_greatest_bond_angle_deg": [90, 126]}, "at_the_core": {"ang_from_the_core's_middle": 1.0, "side": "the extra half-plane's (compressed)", "clean_site's_Voronoi_volume_percent_over_the_crystal's": 3.9, "electron's_potential_energy_at_the_clean_site_over_the_far_atoms'_eV": 0.04, "nearest_atoms": "10 Ge at 2.78–3.43 Å", "host_atoms_that_moved_over_0.3_bonds": 0, "Lowdin_charge_e": 0.7, "moment_added_to_the_cell_muB": 0.0, "charge_correction_eV": 0.04, "atoms": ["Ag 0.00 0.00 0.00", "Ge 0.03 0.01 -2.78", "Ge 1.93 -1.05 1.70", "Ge -0.10 0.01 2.80", "Ge -2.03 -1.02 -1.68", "Ge -0.01 2.37 -2.05", "Ge 3.16 -0.19 -0.32", "Ge -0.06 2.38 2.12", "Ge -1.17 3.08 0.05", "Ge -3.27 -0.19 0.34", "Ge 2.17 -1.07 -2.43", "Ge -2.25 -1.04 2.45", "Ge 3.35 2.28 -0.17", "Ge 1.73 -3.50 1.26", "Ge -1.88 -3.46 -1.23", "Ge -3.46 2.26 0.24", "Ge 2.25 3.14 1.88", "Ge -0.65 -4.24 0.87"]}, "in_the_perfect_crystal": {"nearest_atoms": "10 Ge at 2.60–2.90 Å", "host_atoms_that_moved_over_0.3_bonds": 0, "Lowdin_charge_e": 0.84, "moment_added_to_the_cell_muB": 0.0, "charge_correction_eV": 0.04, "atoms": ["Ag 0.00 0.00 0.00", "Ge -2.45 -0.87 0.00", "Ge 1.23 -0.87 2.12", "Ge 0.00 2.60 0.00", "Ge 1.23 -0.87 -2.12", "Ge -2.36 1.67 0.00", "Ge -1.18 -1.68 -2.05", "Ge -1.18 -1.68 2.05", "Ge 1.19 1.67 -2.05", "Ge 1.19 1.67 2.05", "Ge 2.37 -1.68 0.00"]}}, "notes_on_the_results": {"doubts": ["Our DFT code warned of gap_may_close in HSE06 and the dielectric-dependent r²SCAN hybrid."]}, "run_times": ["r²SCAN relaxation of the host alone in the dipole's cell, with a search for lower electronic states, in our DFT code (576 atoms): 397 s on 32 vCPUs (AMD EPYC).", "a search of a defect's sites and shapes, with the learned potential PET-MAD, 2 runs (576 atoms): 278 to 365 s each on 16 vCPUs (AMD EPYC, Intel Xeon).", "r²SCAN relaxation of the defect in the dipole's cell, with a search for lower electronic states, in our DFT code, 3 runs (577 atoms): 34 to 81 s each on one H100.", "relaxations with a learned potential, and not DFT, 10 runs (577 atoms): 5 to 20 s each on one shared H100.", "HSE06 single point of the defect in the dipole's cell, with a search for lower electronic states, in our DFT code (577 atoms): 60 s on one H100.", "HSE06 single point of the host alone in the dipole's cell, with a search for lower electronic states, in our DFT code (576 atoms): 48 s on one H200.", "r²SCAN relaxation of carriers that the clean core traps, in the dipole's cell, with a search for lower electronic states, in our DFT code, 2 runs (576 atoms): 408 to 462 s each on 32 vCPUs (AMD EPYC).", "dielectric-dependent r²SCAN hybrid single point of the defect in the dipole's cell, with a search for lower electronic states, in our DFT code (577 atoms): 69 s on one H100.", "dielectric-dependent r²SCAN hybrid single point of the host alone in the dipole's cell, with a search for lower electronic states, in our DFT code (576 atoms): 66 s on one H200.", "r²SCAN relaxation of the host alone in the perfect supercell, with a search for lower electronic states, in our DFT code (576 atoms): 359 s on 32 vCPUs (AMD EPYC).", "r²SCAN relaxation of the defect in the perfect supercell, with a search for lower electronic states, in our DFT code, 8 runs (577 atoms): 35 to 51 s each on one H100.", "HSE06 single point of the defect in the perfect supercell, with a search for lower electronic states, in our DFT code (577 atoms): 57 s on one H100.", "HSE06 single point of the host alone in the perfect supercell, with a search for lower electronic states, in our DFT code (576 atoms): 46 s on one H200.", "dielectric-dependent r²SCAN hybrid single point of the defect in the perfect supercell, with a search for lower electronic states, in our DFT code (577 atoms): 68 s on one H100.", "dielectric-dependent r²SCAN hybrid single point of the host alone in the perfect supercell, with a search for lower electronic states, in our DFT code (576 atoms): 62 s on one H200."]}